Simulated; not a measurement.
{"formula": "GaAs", "space_group": "F-43m", "property": "point defect", "of": {"defect": "Na on Ga's site"}, "method": {"name": "HSE06 supercell at one k-point, with the atoms relaxed from where r²SCAN left them after a search in PBEsol, and corrected for its size, with r²SCAN's changes of energy in a larger supercell of 128 atoms", "program": "VASP 6.6.1, with our DFT code for the band gap and the permittivities, our DFT code for the step to the valence-band top, and pydefect 0.10.1 for the correction", "known_error": "This sort of defect wasn't checked systematically, but donors' levels deeper than 0.1 eV were 0.3 eV from measured ones on average, and anion vacancies' 0.5 eV; those tests had no larger supercell and no relaxation in the hybrid. This method failed a later check on impurities of many sorts, though it would have passed without the cases in Ge. It missed 11 of 52 measured levels, and we allowed at most a fifth. With each missed one put at a band edge, it was off by 17% of the gap on average, and a guess of mid-gap by 24%. That leaves out 54 more, which it hadn't settled or hadn't been run for. Of the 33 in hosts other than Ge it missed 2, and was off by 9%, against that guess's 24%. Any check of this hybrid's levels against measurement, here or in the notes, used r²SCAN's step from the supercell's highest filled level to the valence-band top. None was repeated with the hybrid's own step, which is used here. That step is calculated in our DFT code, and is taken to be the same in VASP."}, "notes": ["Charges from 0 to −2 were calculated, in a supercell of 54 atoms whose images lie 12.0 Å apart. There, at one mean-value k-point, away from Γ, VASP relaxed ten defect structures with PBEsol, and then, with r²SCAN, the best at each charge that the defect held. A relaxation stops, often at its first step in the second functional, once it is predicted to gain under 4 meV more in the first or 8 meV in the second, and that gain is counted. One that runs out of steps may have up to 50 meV left. The size correction (after Kumagai and Oba) uses a static permittivity of 13.6.", "This Na has no valence electron left to give once the defect's charge is −2, so at 0 the further holes are on the host's atoms. Only the nearest neighbours are listed, so longer bonds may be left out."], "caution": "Some of these results are doubtful; see the notes after them.", "structure": {"cell": {"a": 5.666}, "sites": [["Ga", "4a", 0, 0, 0], ["As", "4c", 0.25, 0.25, 0.25]], "relaxed_in": "r²SCAN", "starting_structure": "a measured one from the Crystallography Open Database"}, "values": {"host_band_gap_eV": 1.35, "stable_charges": [0, -1, -2], "further_charges_may_be_stable": true, "transition_levels": [{"charges": "0/-1", "above_valence_band_eV": 0.43, "below_conduction_band_eV": 0.93}, {"charges": "-1/-2", "above_valence_band_eV": 0.66, "below_conduction_band_eV": 0.69}]}, "ground_state": {"method": "r²SCAN", "program": "our DFT code", "energy_above_hull_meV_per_atom": 0, "magnetic_order": "none"}, "notes_on_the_results": {"notes": ["VASP then relaxed the perfect cell and three of the defect's structures in HSE06, on the same lattice. The perfect cell's atoms hardly moved. The valence-band top is the perfect cell's highest level, moved by HSE06's own step from its k-point to the true top, and the gap of 1.4 eV is HSE06's by our DFT code. The step from the perfect cell's highest filled level to the valence-band top is 0.21 eV, by two HSE06 runs in our DFT code on r²SCAN's structures: the perfect supercell at its one k-point, and the crystal's own cell on a k-mesh. Having only one k-point shifts that level, usually downwards through the exact exchange, and counting the step from it cancels that error.", "With r²SCAN, VASP also relaxed the states that are stable or nearly so in a larger supercell, of 128 atoms whose images lie 16.0 Å apart, and corrected them likewise. That changed their energies by +0.03 eV at 0, −0.02 eV at −1 and −0.27 eV at −2. HSE06 wasn't run in that cell, and its energies at those charges are given the same changes. A still larger cell might move a level by up to as much again, either way.", "As the Fermi level rises through the gap, the defect's charge goes from 0 to −1, then −2. (0/−1) lies 0.43 eV above the valence-band top and 0.93 eV below the conduction-band bottom. (−1/−2) lies 0.66 eV above the valence-band top and 0.69 eV below the conduction-band bottom. No positive state was found to be stable in the gap.", "Counting from the valence-band top, the study from r²SCAN's energies, in the same gap, has (0/−1) at 0.32 eV; (−1/−2) at 0.68 eV.", "At a charge of −2, it has 4 As at 2.63 to 2.70 Å, where Ga had 4 As at 2.45 Å, and lies 0.8 Å off the site, and one As atom has moved 1.0 Å away from the defect's site. At a charge of −1, with one unpaired electron and 45% of the atoms' spin on one As, it has 4 As at 2.60 to 2.67 Å, where Ga had 4 As at 2.45 Å, and lies 0.6 Å off the site. At a charge of 0, it has 4 As at 2.73 to 2.82 Å, where Ga had 4 As at 2.45 Å, and lies 1.0 Å off the site, and one As atom has moved 1.0 Å away from the defect's site, and two As have formed a bond of 2.63 Å.", "The defect's own relaxation in HSE06 gained 0.03 eV at 0, 0.01 eV at −1 and 0.01 eV at −2.", "No figures are given for its capture of an electron at a charge of −1, since the larger supercell changed the energies of the two charges very unequally, but the atoms' relaxation between them was calculated only in the smaller one.", "No run was made at a positive charge, since the search stops where PBEsol shows no level of the defect's own for more holes, so such a state isn't ruled out.", "The charge −1 is stable by only 0.12 eV, which is within this method's error, so it may not be stable at all.", "The functionals r²SCAN, HSE06 and DD-RSH-CAM agree that this defect can turn negative (an acceptor level), and that it is stable at a charge of 0, −1 and −2. A level counts here however deep it is, and needn't dope the crystal. Further charges may be stable in each. Of the levels that can be compared, (0/−1) differs most: r²SCAN, HSE06 and DD-RSH-CAM put it 24%, 32% and 35% of the way up their gaps, and differ by 11% of the gap. These results aren't independent: each hybrid starts from r²SCAN's structures and spins and tries no other charge, and r²SCAN takes HSE06's band edges. In this comparison HSE06's valence-band top rests on its own step from the supercell's k-point, and DD-RSH-CAM's on r²SCAN's, which can by itself part their levels.", "The remaining notes are on the crystal's structure and ground state.", "At its size, the gap in r²SCAN is typically 20 to 40% too narrow, by our tests, and can be under half the real one."]}, "run_times": {"this_property": ["Our DFT code, r²SCAN single point (2 atoms, 6×6×6 k-mesh): 3 s on 4 vCPUs (AMD EPYC).", "Our DFT code, HSE06 single point with band energies (2 atoms, 7×7×7 k-mesh, bands at 1 k-point): 8 s on 16 vCPUs (AMD EPYC).", "Our DFT code, r²SCAN single point with band energies (2 atoms, 7×7×7 k-mesh, bands at 4 k-points): 4 s on 4 vCPUs (AMD EPYC).", "Our DFT code, r²SCAN DFPT Γ-point phonons, permittivity and Born charges with their ground state (2 atoms, 8×8×8 k-mesh, further k-points of its own for the field's response): 16 s on 4 vCPUs (Intel Xeon).", "pydefect, finite-size charge corrections, 15 runs: 2 to 3 s each on 4 vCPUs, summing to 36 s.", "Our DFT code, HSE06 single point of the perfect supercell for the step to the valence-band top (54 atoms, 1 k-point): 38 s on 16 vCPUs (Intel Xeon).", "Our DFT code, HSE06 single point with band edges for the step to the valence-band top (2 atoms, 576 k-points): 17 s on 16 vCPUs (Intel Xeon).", "Its runs, timed or not, include those on the perfect crystal, and the semilocal search for the defect's structures."]}}